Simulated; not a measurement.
{"formula": "CdZn7Se8", "space_group": "F-43m", "property": "core-level shift in X-ray photoemission", "of": {"line": "Zn 2p", "reference": "zinc, in space group 194"}, "method": {"name": "r²SCAN without spin–orbit coupling, with a core electron taken out of one atom in a supercell of 64 atoms, and the valence electrons relaxed (ΔSCF). Our own script subtracts the reference crystal's result", "program": "VASP 6.6.1, with our DFT code and pydefect 0.10.1 for a charged supercell's images", "known_error": "In our tests on 31 lines of mostly covalent crystals with a gap and no oxygen or halogen, it missed the measured shifts by 0.3 eV on average, usually too high, and by about 0.9 in diamond, AlN and ZnS, while in ionic oxides most shifts were about 1 eV too high."}, "notes": ["The hole leaves the supercell charged. The screening part includes a correction of +0.28 eV for its periodic images, with the electrons' permittivity of 6.4 that our DFT code gives in r²SCAN.", "Counted from the valence band's top, as the known error's measurements of such crystals are too, a shift tells as much of that top as of the atom's charge. Counted from the Fermi level, as most spectra are, the line would lie higher by up to that top's real distance from the conduction band. The top is r²SCAN's, whose error differs between kinds of state, so a small shift between two crystals with unlike tops may be the functional's.", "The sites of Zn are numbered as the structure lists them, and a value without a site is the mean over its atoms.", "A positive shift is a higher binding energy than the reference's. The initial-state part is from the level's depth in the ground state, and the screening part is positive where the hole is screened less well than in the reference. Satellites, vibrations and surfaces are left out.", "The level's depth is from the crystal's own cell, and the screening part from two runs of the supercell with the same settings, with the hole and without. There the hole's atom is a species of its own, and the others may have softer PAW files.", "The reference was calculated at its measured structure.", "The remaining notes are on the crystal's structure and ground state.", "The gap in r²SCAN is typically 20 to 30% too narrow, by our tests."], "values": {"binding_energy_from_the_valence_band_top_eV": 1021.21, "binding_energy_shift_eV": -0.59, "initial_state_part_eV": -1.73, "screening_part_eV": 1.14, "binding_energy_from_the_valence_band_top_by_site_eV": {"Zn1": 1021.27, "Zn2": 1021.2}, "binding_energy_shift_by_site_eV": {"Zn1": -0.53, "Zn2": -0.6}, "initial_state_part_by_site_eV": {"Zn1": -1.7, "Zn2": -1.74}, "screening_part_by_site_eV": {"Zn1": 1.17, "Zn2": 1.14}, "counted_from": "the valence band's top", "reference_counted_from": "the Fermi level"}, "structure": {"cell": {"a": 11.452}, "sites": [["Cd", "4a", 0, 0, 0], ["Zn", "4b", 0.5, 0.5, 0.5], ["Zn", "24g", 0.0007, 0.25, 0.25], ["Se", "16e", 0.3749, 0.3749, 0.3749], ["Se", "16e", 0.8692, 0.8692, 0.8692]], "relaxed_in": "r²SCAN", "starting_structure": "an ordered model of a disordered alloy, made by putting other elements into a structure from the Materials Project or the Crystallography Open Database and relaxing it with the learned potential PET-OMat"}, "ground_state": {"method": "r²SCAN", "program": "our DFT code", "energy_above_hull_meV_per_atom": 12, "magnetic_order": "none"}, "run_times": {"this_property": ["Our DFT code, r²SCAN DFPT permittivity and Born charges with their ground state (16 atoms, 4×4×4 k-mesh, further k-points of its own for the field's response): 34 s on 16 vCPUs (AMD EPYC).", "pydefect, image-charge correction: 2 s on 4 vCPUs (AMD EPYC).", "Its runs, timed or not, include those on its reference."]}}